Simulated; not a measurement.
{"formula": "Ba2PdAuSb2", "space_group": "P-6m2", "property": "plasma frequency and Fermi velocity", "method": {"name": "r²SCAN+rVV10", "program": "The DFT code and BoltzTraP2 26.3.1", "known_error": "In our tests on 28 metals, its plasma frequencies missed the measured ones by 13% in the median and were mostly too high, most of all in the magnets Fe and FeSn, at 1.7 and 2.6 times the measured."}, "notes": ["BoltzTraP2 interpolated the bands from 640 irreducible k-points. The sums over the Fermi surface are at 300 K, without spin–orbit coupling. The plasma frequency is Drude's, unscreened. All electrons are taken to have one mean free path λ, which isn't calculated. Correlations that make electrons heavier are left out."], "values": {"plasma_frequency_eV": 3.18, "rms_fermi_velocity_1e5_m_per_s": 7.18, "resistivity_times_mean_free_path_1e-16_ohm_m2": 35.6, "lowest_plasma_frequency_eV": 0.21, "highest_plasma_frequency_eV": 3.89, "resistivity_times_mean_free_path_along_best_axis_1e-16_ohm_m2": 23.8, "resistivity_times_mean_free_path_along_worst_axis_1e-16_ohm_m2": null}, "structure": {"cell": {"a": 4.661, "c": 9.639}, "sites": [["Ba", "2g", 0, 0, 0.2431], ["Pd", "1c", "1/3", "2/3", 0], ["Au", "1f", "2/3", "1/3", 0.5], ["Sb", "1d", "1/3", "2/3", 0.5], ["Sb", "1e", "2/3", "1/3", 0]], "relaxed_in": "r²SCAN+rVV10", "starting_structure": "a calculated one from the Open Quantum Materials Database"}, "ground_state": {"method": "r²SCAN+rVV10", "program": "dft", "energy_above_hull_meV_per_atom": 0, "magnetic_order": "none"}, "notes_on_the_results": {"notes": ["The plasma frequency is 3.89 eV in the ab plane and 0.21 along c, with a root mean square of 3.18. On their own k-mesh, these sums have 0.23 states per eV and atom at the Fermi level.", "The resistivity times λ is 23.8 × 10⁻¹⁶ Ω m² in the ab plane and 7000 along c, with a harmonic mean of 35.6. A product of over 999 isn't given as a value, since it is only rough, and the k-mesh's noise can make it far too low."]}, "run_times": {"this_property": ["r²SCAN+rVV10 single point with band energies, 2 runs (6 atoms, 324 k-points): 20 s (bands at 42 k-points) and 27 s (bands at 96 k-points) on 4 vCPUs (AMD EPYC).", "r²SCAN+rVV10 single point with band energies, 5 runs (6 atoms, 324 k-points): from 14 s (bands at 264 k-points) to 24 s (bands at 640 k-points) on 16 vCPUs (AMD EPYC), summing to 89 s.", "BoltzTraP2, band interpolation and Boltzmann transport, 4 runs (6 atoms, 4 bands): from 4 s (96 irreducible k-points) to 7 s (640 irreducible k-points) on 4 vCPUs (AMD EPYC), summing to 21 s.", "Together these used 28 vCPU-minutes."]}}